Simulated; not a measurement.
{"formula": "AgNb2Se2S4", "space_group": "C2/m", "property": "plasma frequency and Fermi velocity", "method": {"name": "r²SCAN+rVV10", "program": "The DFT code and BoltzTraP2 26.3.1", "known_error": "In our tests on 28 metals, its plasma frequencies missed the measured ones by 13% in the median and were mostly too high, most of all in the magnets Fe and FeSn, at 1.7 and 2.6 times the measured."}, "notes": ["BoltzTraP2 interpolated the bands from 841 irreducible k-points. The sums over the Fermi surface are at 300 K, without spin–orbit coupling. The plasma frequency is Drude's, unscreened. All electrons are taken to have one mean free path λ, which isn't calculated. Correlations that make electrons heavier are left out."], "structure": {"cell": {"a": 12.282, "b": 3.292, "c": 10.089, "beta": 113.09}, "sites": [["Ag", "2a", 0, 0, 0], ["Nb", "4i", 0.3138, 0, 0.7029], ["Se", "4i", 0.0096, 0, 0.2608], ["S", "4i", 0.2173, 0, 0.1323], ["S", "4i", 0.3334, 0, 0.4537]], "relaxed_in": "r²SCAN+rVV10", "starting_structure": "a calculated one from the Open Quantum Materials Database"}, "values": {"plasma_frequency_eV": 2.18, "rms_fermi_velocity_1e5_m_per_s": 2.41, "resistivity_times_mean_free_path_1e-16_ohm_m2": 31.2, "lowest_plasma_frequency_eV": 0.69, "highest_plasma_frequency_eV": 3.44, "resistivity_times_mean_free_path_along_best_axis_1e-16_ohm_m2": 14.3, "resistivity_times_mean_free_path_along_worst_axis_1e-16_ohm_m2": 187}, "ground_state": {"method": "r²SCAN+rVV10", "program": "dft", "energy_above_hull_meV_per_atom": 82, "magnetic_order": "none"}, "notes_on_the_results": {"notes": ["The plasma frequency is 3.44 eV along b, 1.38 at 17° from [101] and 0.69 at 5° from [10−1], with a root mean square of 2.18. On their own k-mesh, these sums have 0.65 states per eV and atom at the Fermi level.", "The resistivity times λ is 14.3 × 10⁻¹⁶ Ω m² along b, 48.4 at 13° from [101] and 187 along [10−1], with a harmonic mean of 31.2."]}, "run_times": {"this_property": ["r²SCAN+rVV10 single point with band energies, 5 runs (9 atoms, 288 k-points): from 11 s (bands at 320 k-points) to 23 s (bands at 326 k-points) on 16 vCPUs (Intel Xeon), summing to 78 s.", "BoltzTraP2, band interpolation and Boltzmann transport, 3 runs (9 atoms, 4 bands): from 3 s (125 irreducible k-points) to 3 s (841 irreducible k-points) on 4 vCPUs (AMD EPYC), summing to 9 s.", "Together these used 21 vCPU-minutes."]}}